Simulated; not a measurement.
{"material": "amorphous Hf₉₀Lu₁₀ oxynitride with 50% N", "nominal_atomic_percent": {"Hf": 35.16, "Lu": 3.91, "N": 30.47, "O": 30.47}, "how_its_cells_were_made": "The learned potential PET-MAD-S 1.6 cooled 6 melts of about 98 atoms (starting temperature 4300 to 4500 K) at 95 to 300 K/ps, with its pressure corrected to DFT's, to 45% of their starting temperature, and then to 300 K in a few ps. VASP, in r²SCAN+rVV10 without spin, then relaxed each glass's atoms and volume at 0 K. Springs kept the hot anions from pairing. So fast a quench leaves more disorder than a real glass has, and the composition may really crystallise or unmix.", "cell": "Number 2 of 6. One cell's values scatter about the glass's.", "atoms_in_the_cell": {"Hf": 34, "Lu": 4, "N": 30, "O": 29}, "structure": {"method": "A learned potential's quench, last relaxed in r²SCAN+rVV10 by our DFT code.", "cubic_cell_side_angstrom": 10.737, "positions_angstrom": {"Hf": [[9.53, 2.86, 8.91], [7.2, 0.05, 4.71], [1.98, 2.33, 4.89], [10.33, 6.45, 3.15], [6.49, 0.02, 8.34], [9.9, 0.82, 6.03], [4.1, 5.16, 5.7], [0.49, 8.34, 0.38], [7.19, 4.26, 1.06], [5.6, 6.9, 1.13], [8.25, 5.35, 6.89], [3.91, 10.64, 5.91], [2.4, 4.99, 2.96], [2.26, 5.6, 10.59], [10.43, 0.06, 3.03], [7.66, 7.56, 9.49], [2.35, 7.85, 6.06], [2.23, 8.36, 2.98], [9.92, 8.14, 5.74], [1.66, 0.27, 8.15], [3.78, 2.74, 0.06], [5.7, 7.72, 6.9], [3.41, 2.81, 7.73], [4.78, 2.11, 3.18], [9.28, 3.38, 4.05], [7.99, 9.01, 2.23], [4.8, 10.12, 1.07], [7.18, 5.68, 3.94], [5.26, 8.46, 3.92], [6.63, 2.65, 6.49], [0.58, 4.88, 6.03], [10.67, 6.51, 8.64], [7.59, 1.26, 0.55], [3.43, 8.26, 9.06]], "Lu": [[10.68, 3.66, 1.09], [5.46, 5.03, 9.01], [1.59, 0.79, 0.58], [9.57, 10.05, 8.79]], "N": [[5.87, 9.57, 5.74], [3.86, 6.84, 7.18], [5.05, 3.91, 7.03], [0.65, 7.88, 4.29], [6.99, 5.9, 10.63], [6.78, 6.39, 7.94], [2.8, 1.57, 9.4], [0.78, 6.77, 6.77], [10.59, 9.79, 6.88], [3.7, 3.67, 3.96], [2.81, 9.46, 7.4], [3.38, 9.06, 4.64], [10.05, 4.6, 7.71], [1.62, 7.36, 9.63], [9.05, 6.28, 4.88], [8.78, 4.69, 2.46], [4.25, 8.23, 2.1], [1.52, 6.67, 1.76], [7.86, 0.87, 6.64], [2.44, 1.35, 6.6], [7.65, 4.0, 5.21], [9.63, 7.97, 9.87], [3.87, 1.2, 1.47], [2.41, 3.93, 1.15], [8.89, 9.54, 4.16], [5.73, 6.59, 5.09], [2.34, 4.02, 6.36], [0.6, 4.52, 3.74], [1.13, 9.75, 1.92], [6.24, 10.15, 2.85]], "O": [[8.87, 1.44, 4.02], [6.91, 7.43, 2.84], [9.08, 7.18, 7.46], [0.69, 10.14, 9.91], [5.66, 3.39, 10.46], [6.7, 8.55, 0.44], [8.86, 10.69, 1.36], [6.63, 2.37, 1.98], [0.19, 2.29, 10.26], [0.26, 1.8, 2.17], [8.2, 1.01, 9.33], [3.32, 4.29, 9.28], [2.91, 6.37, 4.44], [8.58, 3.06, 0.11], [10.5, 1.4, 7.9], [4.23, 6.59, 10.33], [5.33, 8.95, 8.59], [7.71, 9.21, 8.26], [0.71, 0.62, 4.6], [3.35, 9.61, 10.52], [5.98, 1.71, 4.74], [0.31, 5.1, 10.2], [5.1, 1.2, 7.39], [6.02, 0.34, 10.4], [3.44, 1.02, 4.24], [7.64, 3.59, 8.03], [5.81, 5.18, 2.31], [10.61, 2.84, 5.56], [9.63, 7.82, 1.83]]}}, "density": {"method": "The volume that VASP's r²SCAN+rVV10 gave after the learned potential's quench.", "known_error": "It was 4% from the measured density (root mean square) in 45 oxide glasses and dense films.", "g_per_cm3": 10.3}, "thermal_conductivity": {"method": "Calculated by the harmonic theory of Allen and Feldman, in r²SCAN+rVV10 without spin, by our plane-wave PAW DFT code. That relaxed the cell's atoms again at its volume, to 0.003 eV/Å, and found its force constants by perturbation theory, at 500 eV and Γ. They were interpolated to 4×4×4 wavevectors, with the long-ranged forces of the Born charges. A mode's diffusivity sums its couplings to the others by the heat flux, and we gave that sum's delta function a Gaussian's standard deviation of 1.2 meV, which is four spacings of the lower half of the modes. The modes have Bose–Einstein statistics, and the structure is frozen at every temperature. Anharmonicity, the long free paths of sound waves, any electrons' heat and a film's interfaces are left out.", "known_error": "It usually reads low, and it failed its check on films. For about 55 bulk oxide glasses at room temperature, it gave a median 0.8 of the measured value, and 0.65 to 1.1 for eight in ten. About a quarter of those were measured as diffusivities, which we multiplied by our own heat capacities. For 19 oxide and nitride films the median was 0.8 too, but that range was 0.5 to 1.6, and it predicted the changes between one laboratory's films no better than assuming none. In–Zn and In–Ga–Zn oxides read 0.45 to 0.75, and no oxide of Hf or Zr could be checked. Other temperatures are nearly unchecked, and the cold values can be much lower still, as Si₃N₄'s was at 100 K.", "at_300_k_w_per_m_k": 0.848, "along_x_y_and_z_at_300_k_w_per_m_k": [0.773, 0.861, 0.909], "by_temperature_w_per_m_k": {"100 K": 0.431, "150 K": 0.582, "200 K": 0.7, "250 K": 0.786, "300 K": 0.848, "400 K": 0.925, "500 K": 0.968, "600 K": 0.994}}, "dielectric_response": {"method": "Perturbation theory in r²SCAN+rVV10 by our DFT code, on a shifted 2×2×2 mesh, with the ions' part from the harmonic modes at Γ. One soft mode can dominate that part in a cell.", "known_error": "These weren't themselves checked against measurements. In 356 oxide cells both constants were a median 2% above those of a method in VASP, whose static constant erred by about 25% against measured oxides. That one was 1.6 to 1.8 times too high for five of nine films with much La or Zr, and only 0.4 to 0.6 of the four highest measured constants, those of Nb₂O₅, SrTa₂O₆, LaLuO₃ and a bismuth borate.", "electronic_dielectric_constant": 6.14, "static_dielectric_constant": 28.9, "mean_born_charges_e": {"Hf": 4.97, "Lu": 3.77, "N": -3.45, "O": -2.78}}, "notes_on_the_results": {"remarks": ["1 of the 6 melts showed Bragg peaks at first, and ended amorphous only when cooled again, faster."]}, "run_times": ["r²SCAN+rVV10 relaxation, perturbation theory with a field and Allen–Feldman sums in our DFT code (97 atoms): 838 s on 16 vCPUs (AMD EPYC)."]}